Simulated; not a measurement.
{"formula": "K2YbMoO4(PO4)", "space_group": "Ibca", "property": "effective masses", "method": {"name": "r²SCAN without spin–orbit coupling or phonons, as the bare bands' conductivity masses, averaged over each edge's carriers at 300 K", "program": "The DFT code and BoltzTraP2 26.3.1"}, "notes": ["A carrier's mass is the harmonic mean over directions.", "The distance to the next band is the least at one k-point, among the states within 0.1 eV of the edge.", "A density-of-states mass is that of one band with both spins which would hold as many carriers.", "Spin–orbit coupling on its heavy atoms can change the masses markedly.", "The moments are held in their order, which a real crystal may have lost at 300 K. Another order, even of nearly the same energy, can halve or double a heavy mass.", "Values are capped at 50 mₑ. A heavier mass is only rough, and the interpolation's noise can make it far too light.", "Coordinates of k are in the reciprocal axes of the conventional cell.", "The remaining notes are on the crystal's structure and ground state.", "r²SCAN binds trivalent Yb too weakly, by about 0.6 eV for each Yb atom beyond its usual error, and divalent YbCl₂ by 0.4, in our tests against measurement. It also puts Yb's filled 4f levels too high, which narrows the gap of a compound of divalent Yb or closes it.", "Beside the open 4f shell of trivalent Ce, Eu or Yb, the gap in r²SCAN usually opens at the 4f levels, and was 4 to 8 times too narrow in our tests on five oxides.", "With spin–orbit coupling a gap in r²SCAN is usually too narrow, so it needn't be nearer the real one than the gap without.", "r²SCAN can choose the wrong magnetic order, or give one to a crystal that really has none."], "caution": "Some of these results are doubtful; see the notes after them.", "values": {"electron_mass_mₑ": "over 50", "electron_masses_by_direction_mₑ": {"along a": 44, "along b": "over 50", "along c": "over 50"}, "electron_density_of_states_mass_mₑ": 24, "effective_density_of_conduction_states_at_300_K_per_cm3": 2.9e+21, "conduction_bottom_at": "near k = (0.34, 0.44, 0.06)", "distance_to_the_next_conduction_band_of_its_spin_eV": 0.0, "distance_to_the_conduction_bottom_of_the_other_spin_eV": 3.05, "hole_mass_mₑ": 18, "hole_masses_by_direction_mₑ": {"along b": 9.2, "along a": 16, "along c": "over 50"}, "hole_density_of_states_mass_mₑ": 10, "effective_density_of_valence_states_at_300_K_per_cm3": 8.2e+20, "valence_top_at": "zone-boundary point k = (0, 0, 1)", "distance_to_the_next_valence_band_of_its_spin_eV": 0.0, "distance_to_the_valence_top_of_the_other_spin_eV": 0.25}, "structure": {"cell": {"a": 6.822, "b": 12.049, "c": 19.653}, "sites": [["K", "16f", 0.032, 0.0816, 0.1562], ["Yb", "8d", 0.25, 0.3251, 0], ["Mo", "8e", 0, 0.25, 0.3364], ["P", "8d", 0.25, 0.0696, 0], ["O", "16f", 0.0565, 0.1345, 0.7858], ["O", "16f", 0.0756, 0.151, 0.0081], ["O", "16f", 0.211, 0.221, 0.3873], ["O", "16f", 0.2304, 0.007, 0.5617]], "relaxed_in": "r²SCAN", "starting_structure": "a calculated one from the Materials Project"}, "ground_state": {"method": "r²SCAN", "program": "dft", "energy_above_hull_meV_per_atom": 0, "magnetic_order": "ferromagnetic", "kind_of_order_is_decided_in_this_method": false}, "notes_on_the_results": {"notes": ["The conduction band comes within 0.02 eV of its bottom at a point near k = (0.26, 0, 0.11) too.", "Electrons, whose edge lies at a point near k = (0.34, 0.44, 0.06): 43.6 mₑ along a, 120 along b and 40000 along c, with a harmonic mean of 96. Their band comes within 0.02 eV of that edge at a point near k = (0.26, 0, 0.11), where the gap counts as direct. Their density-of-states mass, that of one band with both spins which would hold as many carriers as all their valleys do, is 23.7 mₑ. Two bands of one spin meet at the edge, to within 5 meV. The other spin's edge lies about 3.05 eV higher.", "The valence band comes within 0.02 eV of its top at a point near k = (0.26, 0, 0.11) too.", "Holes, whose edge lies at the zone-boundary point k = (0, 0, 1): 9.20 mₑ along b, 16.3 along a and 870 along c, with a harmonic mean of 17.5. Their band comes within 0.02 eV of that edge at a point near k = (0.26, 0, 0.11), where the gap counts as direct. Their density-of-states mass, that of one band with both spins which would hold as many carriers as all their valleys do, is 10.2 mₑ. At the edge's own wavevector, the next band of its spin lies 0.10 eV lower. Among the states within 0.1 eV of the edge, that vertical distance falls to zero. The other spin's edge lies about 0.25 eV lower.", "HSE06 puts the conduction bottom at zone-boundary point k = (0, 0, 1), so the electrons' masses may differ from these.", "The gap of these bands, 0.99 eV, is well under HSE06's, 4.78, so their edges may be other states than the real ones, or have other shapes.", "The interpolation failed our checks on a uniform k-mesh of 72 points, so these masses are from one of 189, with any finer points near the band edges.", "The remaining notes are on the crystal's structure and ground state.", "The magnetic order is undecided, since the lowest states are too close to rank with confidence.", "The gap depends on the order: in r²SCAN and on the same k-points, another state, with opposed spins and no net moment, has a gap that is 0.06 eV wider.", "The ground state's band edges weren't searched for again with spin–orbit coupling, so its gap with that may be too wide."], "on_the_method": {"known_error": "We have no test on magnets or on bands as narrow as its electrons' and holes', whose masses depend strongly on the functional, and whose real carriers often hop as small polarons."}}, "run_times": {"this_property": ["r²SCAN single point with band energies, 20 runs (52 atoms, 48 k-points, spin-polarised): from 49 s (bands at 2 k-points) to 5.2 min (bands at 160 k-points) on 16 vCPUs (AMD EPYC), summing to 64 min.", "BoltzTraP2, band interpolation and Boltzmann transport, 2 runs (52 atoms, 25 bands): 6 s (93 irreducible k-points) and 12 s (863 irreducible k-points) on 4 vCPUs (AMD EPYC).", "Together these used 17 vCPU-hours."]}}